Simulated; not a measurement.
{"material": "amorphous Tm₀.₉Ga₀.₁O₁.₅ on GaN", "family": "amorphous insulators on GaN and silicon carbide", "design": {"channel": "GaN", "host": "Tm", "guest": "Ga", "share": 0.1, "nitrogen": 0}, "what": "one cell of amorphous Tm₀.₉Ga₀.₁O₁.₅", "formula": "Ga4Tm36O60", "method": "Quenched from the melt with the learned potential PET-MAD, which also gave the vibrations, and relaxed with its cell in r²SCAN (our DFT code). The gap with vibrations is from one snapshot, so its difference from the gap at rest is noisy. A gap is at Γ. It passes over one filled level for every 20 anions, and up to as many empty ones that are spread over fewer than ten atoms. The optical permittivity is from r²SCAN in VASP.", "check_against_measurements": {"summary": "Barriers for holes were compared with 18 photoemission values from three groups, mostly of simple oxides on GaN. A change of insulator within one group's values was 0.63 eV off, against 1.03 eV for predicting no change, but among the metal oxides alone it was hardly better than predicting no change. Barriers for electrons failed the same check (1.6 eV off, no better than no change), and oxynitrides, the interface's own dipole and the other properties are unchecked.", "properties": {"barrier for holes": {"bar": "missed, with an error in a change of 0.63 eV, where 0.5 was allowed and predicting no change gives 1.03", "least_change_taken_as_resolved": "0.65 eV"}}, "failed": {"barrier for electrons": "an error in a change of 1.63 eV, against a bar of 0.50 and 1.60 for predicting no change"}}, "known_limit": "Against 12 measured cases on GaN and SiC, ten of this method's conduction edges were within about 0.8 eV, as often high as low. MgO's was about 3 eV too low, and that of an oxide of Al and Ti 1.5 eV too high. So a change in the barrier for electrons between insulators was no better than predicting none. Where our DFT code holds a lanthanide's 4f shell in the core, it uses pslibrary's PAW files with an added f projector. That projector was set by agreement with VASP, so a repeat in VASP isn't wholly independent.", "caveats": ["The learned potential treated Tm as Lu. DFT has Tm with its 4f shell in the core, so the edges leave out any 4f levels.", "By our own rule, a cell is partly crystallised if its cations' strongest Bragg peak is over half a perfect crystal's. Glassy ones have 0.15 to 0.4 of it, and some lie between.", "The hybrid's gaps of these glasses can miss those of real films by about 2 eV either way. Silica's is 9.9 eV against a measured 8.9 (Afanas'ev and Stesmans, 2000), and MgO's barriers on GaN are 2.3 eV for holes and 0.1 for electrons, against a measured 1.2 and 2.8 (Supardan and colleagues, 2019)."], "quench_ps": 15.3, "partly_crystallised": false, "density_g_cm3": 8.735, "optical_permittivity_zz": 3.745, "gap_ev": {"r2scan": 4.098, "hse06": 5.117, "dielectric_dependent_pbe0": 6.011, "dielectric_dependent_pbe0_with_vibrations": 5.671}, "cations": {"Ga": {"anions_around": 4.5, "median_bond_angstrom": 1.906}, "Tm": {"anions_around": 6.111, "median_bond_angstrom": 2.239}}, "largest_force_left_ev_angstrom": 0.031, "structure_from_learned_potential": {"lattice_angstrom": [[11.152, 0.0, 0.0], [0.0, 11.152, 0.0], [0.0, 0.0, 11.152]], "sites_fractional": [["Ga", 0.1763, 0.4409, 0.4928], ["Tm", 0.6821, 0.4336, 0.2718], ["Ga", 0.0853, 0.535, 0.0357], ["Tm", 0.8467, 0.17, 0.7633], ["Tm", 0.2497, 0.9631, 0.1237], ["O", 0.2553, 0.0464, 0.49], ["O", 0.8487, 0.7196, 0.4711], ["Tm", 0.6565, 0.7035, 0.0794], ["O", 0.7098, 0.6395, 0.8952], ["O", 0.3447, 0.3122, 0.0146], ["O", 0.2759, 0.141, 0.2176], ["O", 0.7569, 0.9683, 0.498], ["O", 0.4825, 0.3516, 0.2391], ["Tm", 0.6092, 0.9819, 0.1591], ["O", 0.0582, 0.5178, 0.5867], ["O", 0.1805, 0.078, 0.7193], ["O", 0.7649, 0.015, 0.271], ["O", 0.9342, 0.9966, 0.7339], ["Tm", 0.3343, 0.9666, 0.6527], ["O", 0.1889, 0.0749, 0.9735], ["Tm", 0.6224, 0.9084, 0.623], ["O", 0.5231, 0.3596, 0.7732], ["Ga", 0.9755, 0.6045, 0.4497], ["O", 0.5963, 0.7746, 0.4853], ["Tm", 0.9138, 0.8803, 0.5852], ["O", 0.2863, 0.8186, 0.2645], ["Tm", 0.3854, 0.4779, 0.7072], ["Tm", 0.8548, 0.343, 0.5257], ["O", 0.2357, 0.8398, 0.7648], ["O", 0.8725, 0.0816, 0.9453], ["O", 0.8025, 0.5063, 0.6748], ["O", 0.9925, 0.2494, 0.4175], ["O", 0.5013, 0.8541, 0.7734], ["Tm", 0.0959, 0.9497, 0.8475], ["O", 0.0967, 0.7236, 0.4281], ["Tm", 0.8012, 0.2283, 0.0472], ["Tm", 0.6603, 0.1282, 0.4235], ["Tm", 0.1694, 0.8976, 0.3991], ["O", 0.1062, 0.4108, 0.1387], ["O", 0.2541, 0.5901, 0.7796], ["Tm", 0.0732, 0.4111, 0.7655], ["O", 0.815, 0.3962, 0.1443], ["O", 0.9704, 0.2017, 0.1654], ["O", 0.7595, 0.2722, 0.3585], ["O", 0.6513, 0.8847, 0.9898], ["Tm", 0.4134, 0.4933, 0.1035], ["Tm", 0.683, 0.4562, 0.8164], ["Tm", 0.1923, 0.6955, 0.6248], ["O", 0.2438, 0.3428, 0.7019], ["O", 0.5038, 0.0414, 0.5509], ["Tm", 0.9637, 0.3784, 0.2626], ["O", 0.3139, 0.5347, 0.5341], ["O", 0.9791, 0.2732, 0.6642], ["Tm", 0.7968, 0.9279, 0.8686], ["O", 0.5214, 0.094, 0.2912], ["O", 0.4176, 0.1048, 0.7795], ["O", 0.4289, 0.9986, 0.0639], ["O", 0.3149, 0.8119, 0.5199], ["O", 0.2486, 0.3012, 0.4486], ["Tm", 0.4394, 0.7433, 0.3694], ["Tm", 0.1112, 0.1651, 0.5558], ["Tm", 0.691, 0.619, 0.5559], ["O", 0.0201, 0.0028, 0.4765], ["O", 0.8554, 0.4929, 0.3973], ["O", 0.5718, 0.8071, 0.2408], ["O", 0.5954, 0.5364, 0.1334], ["Tm", 0.144, 0.2349, 0.0833], ["Tm", 0.9778, 0.8163, 0.1072], ["Tm", 0.8946, 0.6665, 0.7977], ["Tm", 0.9417, 0.0844, 0.3118], ["O", 0.4685, 0.6696, 0.9591], ["O", 0.2463, 0.5908, 0.057], ["O", 0.763, 0.7973, 0.7072], ["O", 0.0183, 0.7508, 0.6795], ["O", 0.028, 0.6448, 0.149], ["O", 0.0632, 0.9476, 0.2316], ["O", 0.7851, 0.312, 0.8773], ["O", 0.8064, 0.7698, 0.1801], ["O", 0.1022, 0.2943, 0.9065], ["Tm", 0.5274, 0.0086, 0.8993], ["Tm", 0.4457, 0.1974, 0.1275], ["Ga", 0.5651, 0.7077, 0.8265], ["Tm", 0.2859, 0.7192, 0.9158], ["O", 0.6199, 0.1473, 0.0463], ["O", 0.0964, 0.5015, 0.3593], ["O", 0.9352, 0.8123, 0.9209], ["O", 0.1621, 0.836, 0.0087], ["O", 0.6703, 0.0514, 0.7694], ["O", 0.732, 0.2207, 0.6055], ["Tm", 0.372, 0.1557, 0.3985], ["Tm", 0.188, 0.6378, 0.2536], ["O", 0.0112, 0.5459, 0.892], ["Tm", 0.4292, 0.4315, 0.4073], ["Tm", 0.55, 0.2015, 0.6701], ["Tm", 0.7391, 0.8282, 0.3505], ["Tm", 0.2652, 0.2087, 0.8419], ["O", 0.3698, 0.5761, 0.2819], ["O", 0.5911, 0.5252, 0.4259], ["O", 0.5547, 0.5953, 0.7035], ["O", 0.4999, 0.2721, 0.4951]]}, "structure_after_r2scan": {"lattice_angstrom": [[11.16, -0.25, -0.244], [-0.25, 11.096, -0.272], [-0.244, -0.272, 11.256]], "sites_fractional": [["Ga", 0.1703, 0.4503, 0.4749], ["Tm", 0.6855, 0.4354, 0.2734], ["Ga", 0.0912, 0.4913, 0.0145], ["Tm", 0.8514, 0.1724, 0.7629], ["Tm", 0.2452, 0.9553, 0.1216], ["O", 0.2594, 0.0565, 0.4933], ["O", 0.8387, 0.7175, 0.475], ["Tm", 0.6492, 0.7003, 0.0749], ["O", 0.7106, 0.6484, 0.8935], ["O", 0.3466, 0.2955, 0.0223], ["O", 0.2763, 0.1373, 0.2203], ["O", 0.7653, 0.9645, 0.5048], ["O", 0.4831, 0.3507, 0.2465], ["Tm", 0.6056, 0.9785, 0.1641], ["O", 0.0555, 0.5158, 0.579], ["O", 0.1784, 0.0646, 0.7172], ["O", 0.7641, 0.014, 0.2813], ["O", 0.9306, 0.9948, 0.7384], ["Tm", 0.3352, 0.9705, 0.6527], ["O", 0.1799, 0.0737, 0.9725], ["Tm", 0.6275, 0.9153, 0.6242], ["O", 0.5156, 0.3642, 0.794], ["Ga", 0.9695, 0.6141, 0.4497], ["O", 0.5912, 0.7795, 0.4827], ["Tm", 0.927, 0.8794, 0.582], ["O", 0.2735, 0.8097, 0.2601], ["Tm", 0.3883, 0.4534, 0.6859], ["Tm", 0.8557, 0.3528, 0.5307], ["O", 0.2545, 0.8333, 0.7638], ["O", 0.8736, 0.0947, 0.9424], ["O", 0.7964, 0.5102, 0.6743], ["O", 0.9879, 0.2564, 0.4197], ["O", 0.5106, 0.8548, 0.7667], ["Tm", 0.0971, 0.928, 0.8382], ["O", 0.0717, 0.754, 0.4685], ["Tm", 0.7952, 0.2308, 0.0428], ["Tm", 0.6716, 0.12, 0.4304], ["Tm", 0.1673, 0.8999, 0.3982], ["O", 0.1299, 0.4124, 0.1588], ["O", 0.2515, 0.5697, 0.7626], ["Tm", 0.092, 0.4254, 0.7557], ["O", 0.819, 0.3939, 0.1512], ["O", 0.9729, 0.2041, 0.1675], ["O", 0.74, 0.2818, 0.3717], ["O", 0.6542, 0.8886, 0.9955], ["Tm", 0.4149, 0.475, 0.0997], ["Tm", 0.6824, 0.4611, 0.8213], ["Tm", 0.1963, 0.6978, 0.6208], ["O", 0.2385, 0.3171, 0.6963], ["O", 0.5107, 0.057, 0.5515], ["Tm", 0.9707, 0.3827, 0.2647], ["O", 0.3104, 0.5452, 0.5245], ["O", 0.982, 0.2773, 0.6672], ["Tm", 0.7972, 0.9312, 0.8719], ["O", 0.52, 0.0953, 0.3007], ["O", 0.4185, 0.1076, 0.7877], ["O", 0.4251, 0.9903, 0.0644], ["O", 0.3134, 0.8174, 0.5137], ["O", 0.2379, 0.3092, 0.4338], ["Tm", 0.4333, 0.7477, 0.3654], ["Tm", 0.1176, 0.177, 0.5618], ["Tm", 0.6855, 0.6282, 0.5645], ["O", 0.0226, 0.0101, 0.472], ["O", 0.859, 0.4912, 0.3942], ["O", 0.5684, 0.803, 0.2377], ["O", 0.5987, 0.5233, 0.1174], ["Tm", 0.1483, 0.2297, 0.0931], ["Tm", 0.9766, 0.7934, 0.1043], ["Tm", 0.8961, 0.6676, 0.7953], ["Tm", 0.9487, 0.0829, 0.3071], ["O", 0.4717, 0.6774, 0.9507], ["O", 0.2526, 0.5686, 0.0377], ["O", 0.76, 0.7936, 0.7016], ["O", 0.0283, 0.7637, 0.7028], ["O", 0.0278, 0.6191, 0.1212], ["O", 0.0624, 0.9413, 0.2263], ["O", 0.7757, 0.3123, 0.8756], ["O", 0.8071, 0.7606, 0.1849], ["O", 0.1172, 0.3322, 0.9236], ["Tm", 0.5278, 0.0066, 0.9034], ["Tm", 0.447, 0.1881, 0.1368], ["Ga", 0.5638, 0.7093, 0.8196], ["Tm", 0.2856, 0.7028, 0.9077], ["O", 0.6173, 0.1432, 0.0541], ["O", 0.0937, 0.5338, 0.3572], ["O", 0.9319, 0.8179, 0.9246], ["O", 0.1656, 0.8214, 0.9994], ["O", 0.6701, 0.0564, 0.7759], ["O", 0.7307, 0.2242, 0.6084], ["Tm", 0.3762, 0.1677, 0.4103], ["Tm", 0.1929, 0.6191, 0.22], ["O", 0.0104, 0.5465, 0.8806], ["Tm", 0.4289, 0.4448, 0.4036], ["Tm", 0.555, 0.2068, 0.685], ["Tm", 0.7362, 0.8234, 0.3529], ["Tm", 0.2629, 0.203, 0.8481], ["O", 0.3737, 0.5744, 0.2711], ["O", 0.5951, 0.536, 0.4163], ["O", 0.549, 0.589, 0.6991], ["O", 0.4655, 0.3122, 0.5411]]}, "run_times": ["r²SCAN and HSE06 on the channel's crystal in our DFT code (4 atoms): 11 s on 16 vCPUs (Intel Xeon).", "melt, quench and vibrations of the glass with PET-MAD, 6 runs (100 atoms): 1,895 to 3,968 s each on 4 vCPUs (AMD EPYC).", "r²SCAN relaxation of the glass in our DFT code, 6 runs (100 atoms): 242 to 997 s each on 16 vCPUs (AMD EPYC, Intel Xeon).", "levels of the glass in our DFT code, once with HSE06 and twice with dielectric-dependent PBE0, 6 runs (100 atoms): 244 to 625 s each on 16 vCPUs (AMD EPYC, Intel Xeon).", "melt and quench of the insulator on the channel with PET-MAD, 10 runs (282 atoms): 1,004 to 2,566 s each on 16 vCPUs (AMD EPYC, Intel Xeon).", "r²SCAN relaxation of the stack in our DFT code, 10 runs (372 atoms): 448 to 1,087 s each on 16 vCPUs (AMD EPYC, Intel Xeon)."]}